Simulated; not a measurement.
{"formula": "Rh3Bi2S2", "space_group": "R-3m", "property": "magnetic moments under pressure", "method": {"name": "r²SCAN, from cells of slightly less and more volume with the shape and atoms relaxed, at 0 K", "program": "dft", "known_error": "In our tests of r²SCAN on three strongly magnetic metals, the net moment's fall with pressure was within 12% of the measured one in two of them, but three times too small in YFe₂, and in 29 crystals whose d ln m/d ln V was 1 or more, another meta-GGA found no magnetic order in half, and typically differed by a factor of two in the rest."}, "notes": ["The values leave out spin–orbit coupling."], "caution": "The crystal's structure or ground state is in some doubt; see the notes after the results.", "structure": {"cell": {"a": 5.904, "c": 13.429}, "sites": [["Rh", "9d", 0.5, 0, 0.5], ["Bi", "3a", 0, 0, 0], ["Bi", "3b", 0, 0, 0.5], ["S", "6c", 0, 0, 0.2834]], "relaxed_in": "r²SCAN", "starting_structure": "a calculated one from the Alexandria database"}, "values": {"log_moment_slope_with_log_volume": 5.95, "hydrostatic_bulk_modulus_GPa": 102}, "ground_state": {"method": "r²SCAN", "program": "dft", "energy_above_hull_meV_per_atom": 56, "magnetic_order": "antiferromagnetic", "kind_of_order_is_decided_in_this_method": false}, "notes_on_the_results": {"notes": ["With 2% less and more volume (steps of 0.02 in ln V), and the shape and atoms relaxed, in the same magnetic order, the pressure changes by +2.14 and −1.93 GPa, which is a bulk modulus of 102 GPa. Each 1% of volume changes a by 0.41% and c by 0.18%.", "The integral of the spin density's size, which is 0.11 μB per atom, changes by −12.14% when squeezed and by +11.67% when stretched, so d ln m/d ln V is 5.95.", "The remaining notes are on the crystal's structure and ground state.", "Another structure of this formula, one from the Materials Project in space group C2/m, lies 45 meV per atom below the crystal.", "The magnetic order is undecided, since the lowest states are too close to rank with confidence. DFT often gives a metal weak moments that the real one lacks, so this one's may not be real."]}, "run_times": {"this_property": ["r²SCAN relaxation in a fixed cell, 5 runs (14 atoms, 392 k-points, spin-polarised): from 13 s (1 step) to 43 s (3 steps) on 16 vCPUs (Intel Xeon), summing to 2.6 min."]}}